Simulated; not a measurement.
{"formula": "SrUO2N", "space_group": "I4/mcm", "property": "band gap", "method": {"name": "HSE06, without phonons or spin–orbit coupling", "program": "dft", "known_error": "We have no test on such magnets, and in our tests on four magnetic dioxides of actinides HSE06 missed the measured gap by 0.3 eV on average."}, "notes": ["Spin–orbit coupling, which is left out, splits a partly filled f shell, and may change this gap markedly.", "The remaining notes are on the crystal's structure and ground state.", "A partly filled 5f shell has several states in r²SCAN, and a calculation can end in one that is up to 0.1 eV per atom above the lowest, with another gap and another ranking of the magnetic orders.", "The ground state's moments on uranium are the spins alone, without the orbital moments that spin–orbit coupling brings. The real moments on uranium, and their order, may be quite different, or they may vanish.", "r²SCAN puts the filled 5f levels of uranium too high and the empty ones too low, so the real gap may be much wider than r²SCAN's, as it was by 1.5 to 2 eV in our tests of three dioxides.", "r²SCAN can choose the wrong magnetic order, or give one to a crystal that really has none."], "structure": {"cell": {"a": 6.018, "c": 8.555}, "sites": [["Sr", "4b", 0, 0.5, 0.25], ["U", "4c", 0, 0, 0], ["O", "8h", 0.1764, 0.6764, 0], ["N", "4a", 0, 0, 0.25]], "relaxed_in": "r²SCAN", "starting_structure": "a calculated one from the Alexandria database"}, "values": {"band_gap_eV": 3.3, "gap_type": "direct", "valence_top_at": "Γ", "conduction_bottom_at": "Γ", "least_direct_gap_eV": 3.3, "band_gap_with_spin_orbit_eV": null}, "ground_state": {"method": "r²SCAN", "program": "dft", "energy_above_hull_meV_per_atom": 0, "band_gap_eV": 1.4, "band_gap_with_spin_orbit_eV": 1.04, "magnetic_order": "antiferromagnetic"}, "notes_on_the_results": {"notes": ["HSE06 with spin–orbit coupling isn't set up here for magnets. The change that the coupling makes in r²SCAN would leave a gap of 2.94 eV, but what it does to this partly filled shell there needn't hold in HSE06."]}, "run_times": {"this_property": ["HSE06 single point with band energies, 2 runs (10 atoms, 75 k-points, spin-polarised): 1.8 min (bands at 6 k-points) and 3.0 min (bands at 7 k-points) on 16 vCPUs (Intel Xeon).", "PBEsol+U single point, 2 runs (10 atoms, 16 k-points, spin-polarised): 5 to 6 s each on 4 vCPUs (AMD EPYC).", "PBEsol+U search for the lowest filling of the orbitals (10 atoms, 16 k-points, spin-polarised, light settings): 9 s on 4 vCPUs (Intel Xeon).", "Together these used 78 vCPU-minutes."]}}